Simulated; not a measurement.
{"formula": "BaSr4Tl5", "space_group": "P4/mmm", "property": "magnetic ground state among collinear orders", "method": {"name": "r²SCAN", "program": "dft", "known_error": "On insulators without a U in our tests, it told rightly whether a magnet has a net moment or is an antiferromagnet in 124 of 135, missed measured ordered moments by 0.4 μB on average, and gave an order to 9 of 22 that really have none. Its competing phases and elements may have used any of our builds. Put on one zero, their energies agreed within 0.13 meV per atom in nine of ten, but about one magnetic run in fifty ended in another state."}, "notes": ["The moments are spins alone, and a site's is that within a sphere whose radius is about 0.4 of its atom's shortest bond.", "A label such as Tl1 counts that element's sites, in the structure's order.", "The values with spin–orbit coupling rest on a further run, with no atom moved and the spins started along c. All the others leave it out.", "The ground state's two gaps alone don't show whether spin–orbit coupling has inverted the bands."], "caution": "Some of these results are doubtful; see the notes after them.", "values": {"magnetic_order": "antiferromagnetic", "kind_of_order_is_decided_in_this_method": true, "net_moment_μB_per_formula_unit": 0.0, "site_moments_μB": {"Tl1": [0.34, -0.34], "Tl2": [0.34, -0.34], "Tl3": [0.32, -0.32]}, "with_spin_orbit": {"sizes_of_spin_moments_μB": {"Tl": 0.3}}, "without_it_on_the_same_k_points": {"sizes_of_spin_moments_μB": {"Tl": 0.33}}, "list_of_orders": [{"order": "the ground state's order (spins opposed in all of the Tl2–Tl3 pairs at 3.96 Å and all of the Tl2–Tl2 pairs at 4.54 Å)", "energy_meV_per_magnetic_atom": -25}, {"order": "spins opposed in all of the Tl2–Tl3 pairs at 3.96 Å and none of the Tl2–Tl2 pairs at 4.54 Å (0.2 μB on only 3/5 of the Tl)", "energy_meV_per_magnetic_atom": -3.2}, {"order": "no moments", "energy_meV_per_magnetic_atom": 0}]}, "structure": {"cell": {"a": 4.122, "c": 20.661}, "sites": [["Ba", "1a", 0, 0, 0], ["Sr", "2g", 0, 0, 0.2051], ["Sr", "2g", 0, 0, 0.4014], ["Tl", "1d", 0.5, 0.5, 0.5], ["Tl", "2h", 0.5, 0.5, 0.1097], ["Tl", "2h", 0.5, 0.5, 0.3026]], "relaxed_in": "r²SCAN", "starting_structure": "a calculated one from the Alexandria database"}, "ground_state": {"method": "r²SCAN", "program": "dft", "energy_above_hull_meV_per_atom": 0}, "notes_on_the_results": {"notes": ["By their coarse meshes of k-points, the list's energies can be several meV off.", "Spins are opposed in all of the Tl2–Tl3 pairs at 3.98 Å and in all of the Tl1–Tl3 pairs at 4.08 Å.", "This is the lowest state found from 14 collinear starts. The list's distances and energies, per Tl, are from rougher runs with fewer k-points, on the structure relaxed from parallel spins. With the two compared states relaxed and with the full k-points, this state lies 30 meV per Tl below the state without moments. In the list, the states at −3.2 and 0 are metals.", "In r²SCAN, a gap as narrow as this crystal's is often half the real one, or less."]}}